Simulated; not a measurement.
{"formula": "Sc6PtAl3", "space_group": "P2_1/m", "property": "relaxed structure and formation energy", "method": {"name": "r²SCAN", "program": "dft", "known_error": "On alloys and other crystals with few anions or none in our tests, it missed measured formation enthalpies by 0.05 eV per atom and volumes by 1.5% on average. Its competing phases and elements may have used any of our builds. Put on one zero, their energies agreed within 0.13 meV per atom in nine of ten, but about one magnetic run in fifty ended in another state."}, "notes": ["A learned potential took the relaxation's first steps, and DFT finished it. No distortion of lower symmetry was looked for, except any that an order of spins or orbitals brings, so the crystal may be unstable against one.", "The values with spin–orbit coupling rest on a further run, with no atom moved and the spins started along c. All the others leave it out.", "The hull is built from a list of measured and predicted phases of these elements, in the same method. Most of those were relaxed by a learned potential and then loosely by DFT, which in a few left the potential's cell as it was.", "In our tests the cohesive energies of 22 transition metals missed by 0.4 eV per atom on average, and a compound carries its elements' errors in proportion.", "The states at the Fermi level are averaged over about 0.1 eV.", "A label such as Sc1 counts that element's sites, in the structure's order.", "The formation energy is relative to hcp Sc (ferromagnetic in r²SCAN, unlike the real metal; the moments lower that metal by about 40 meV per Sc atom), fcc Pt and fcc Al.", "Our list of phases has no other structure of this formula, so none was compared."], "caution": "Some of these results are doubtful; see the notes after them.", "values": {"formation_energy_eV_per_atom": -0.553, "energy_above_hull_meV_per_atom": 65, "cohesive_energy_eV_per_atom": 4.62, "band_gap_eV": 0.0, "states_at_fermi_level_per_eV_per_atom": 0.78, "unenhanced_sommerfeld_coefficient_mJ_per_K2_per_mol_of_atoms": 1.83, "density_g_per_cm3": 4.53, "volume_Å3_per_atom": 20.01, "magnetic_order": "ferromagnetic", "kind_of_order_is_decided_in_this_method": false, "net_moment_μB_per_formula_unit": 1.43, "formation_energy_with_spin_orbit_eV_per_atom": -0.55, "band_gap_with_spin_orbit_eV": 0.0, "states_at_fermi_level_with_spin_orbit_per_eV_per_atom": 0.78, "dimensions_of_bonding": 3, "is_polar": false, "nearest_neighbours_Å": {"Sc–Pt": 2.71, "Sc–Al": 2.84}, "neighbours": {"Sc1": "7 Al at 2.84 to 3.16 Å and 5 Sc at 3.07 to 3.30 Å [anticuboctahedron]", "Sc2": "3 Pt (2 at 2.86 and 1 at 2.89 Å), 4 Al (1 at 2.88, 1 at 3.08 and 2 at 3.13 Å) and 7 Sc at 3.20 to 3.43 Å", "Sc3": "4 Al (2 at 3.02, 1 at 3.05 and 1 at 3.25 Å) and 8 Sc at 3.04 to 3.36 Å", "Sc4": "1 Pt at 2.75 Å, 4 Al (1 at 2.91, 2 at 2.95 and 1 at 3.29 Å) and 7 Sc at 3.04 to 3.50 Å [anticuboctahedron]", "Sc5": "3 Pt (1 at 2.81 and 2 at 2.96 Å), 4 Al (1 at 2.97, 2 at 3.10 and 1 at 3.38 Å) and 7 Sc at 3.15 to 3.38 Å", "Sc6": "1 Pt at 2.71 Å, 5 Al at 2.85 to 3.06 Å and 6 Sc at 3.12 to 3.50 Å", "Pt": "8 Sc at 2.71 to 2.96 Å", "Al1": "8 Sc at 2.84 to 3.10 Å and 3 Al (1 at 3.07 and 2 at 3.11 Å)", "Al2": "11 Sc at 2.95 to 3.38 Å and 1 Al at 3.07 Å [anticuboctahedron]", "Al3": "9 Sc at 2.85 to 3.25 Å and 2 Al at 3.11 Å"}, "shortest_distances_of_other_pairs_Å": {"Pt–Pt": 3.35, "Pt–Al": 3.52}, "lowest_mixture_of_other_formulas": [{"formula": "ScAl", "space_group": "Pbam", "share_of_atoms": 0.4, "formation_energy_eV_per_atom": -0.479, "structure_is_from": "OQMD"}, {"formula": "Sc2Al", "space_group": "P6_3/mmc", "share_of_atoms": 0.3, "formation_energy_eV_per_atom": -0.376, "structure_is_from": "the Materials Project"}, {"formula": "Sc2Pt", "space_group": "Pnma", "share_of_atoms": 0.3, "formation_energy_eV_per_atom": -1.047, "structure_is_from": "the Materials Project"}], "energy_above_that_mixture_meV_per_atom": 65}, "structure": {"cell": {"a": 8.341, "b": 4.82, "c": 10.551, "beta": 109.37}, "sites": [["Sc", "2e", 0.0408, 0.25, 0.4195], ["Sc", "2e", 0.2609, 0.25, 0.0021], ["Sc", "2e", 0.3617, 0.25, 0.3381], ["Sc", "2e", 0.4019, 0.25, 0.6353], ["Sc", "2e", 0.6565, 0.25, 0.1929], ["Sc", "2e", 0.8309, 0.25, 0.834], ["Pt", "2e", 0.5513, 0.25, 0.9103], ["Al", "2e", 0.0996, 0.25, 0.7148], ["Al", "2e", 0.7292, 0.25, 0.5273], ["Al", "2e", 0.976, 0.25, 0.127]], "relaxed_in": "r²SCAN", "before_relaxation": {"source": "a calculated one from the Alexandria database", "space_group": "P2_1/m", "cell": {"a": 8.344, "b": 4.828, "c": 10.563, "beta": 109.35}, "sites": [["Sc", "2e", 0.0414, 0.25, 0.4198], ["Sc", "2e", 0.259, 0.25, 0.0029], ["Sc", "2e", 0.3597, 0.25, 0.3365], ["Sc", "2e", 0.4045, 0.25, 0.6342], ["Sc", "2e", 0.6568, 0.25, 0.194], ["Sc", "2e", 0.8315, 0.25, 0.8329], ["Pt", "2e", 0.5506, 0.25, 0.91], ["Al", "2e", 0.1023, 0.25, 0.7145], ["Al", "2e", 0.7277, 0.25, 0.5257], ["Al", "2e", 0.9757, 0.25, 0.1269]]}}, "notes_on_the_results": {"notes": ["The magnetic order is undecided, since the lowest states are too close to rank with confidence. DFT often gives a metal weak moments that the real one lacks, so this one's may not be real."]}, "run_times": {"relaxation_and_ground_state": ["The learned potential PET-MAD, first guess at the structure, which DFT may not use (20 atoms): 15 s on 4 vCPUs (AMD EPYC).", "r²SCAN single point (20 atoms, 24 k-points, spin-polarised): 36 s on 4 vCPUs (AMD EPYC).", "r²SCAN single point, 18 runs: from 10 s (20 atoms, 96 k-points, light settings) to 2.0 min (40 atoms, 120 k-points, spin-polarised) on 16 vCPUs (AMD EPYC), summing to 12 min.", "r²SCAN relaxation (20 atoms, 96 k-points, spin-polarised, 7 steps): 2.8 min on 16 vCPUs (Intel Xeon).", "r²SCAN single point, 12 runs (spin-polarised, light settings): from 71 s to 5.2 min (both of those: 40 atoms, 48 k-points) on 16 vCPUs (AMD EPYC), summing to 35 min.", "r²SCAN single point with band energies (20 atoms, 240 k-points, bands at 191 k-points, spin-polarised): 1.7 min on 16 vCPUs (AMD EPYC).", "r²SCAN single point with density of states (20 atoms, 50 k-points, 400-point k-mesh for the density of states, spin-polarised): 46 s on 16 vCPUs (AMD EPYC).", "r²SCAN+SOC single point with density of states (20 atoms, 50 k-points, 400-point k-mesh for the density of states): 2.1 min on 16 vCPUs (AMD EPYC).", "Together these used 15 vCPU-hours."]}}